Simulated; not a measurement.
{"formula": "Ni2HfGeO6", "space_group": "R3", "property": "band gap and magnetic moments under pressure", "method": {"name": "r²SCAN+U (U = 2.4 eV on Ni), from cells of slightly less and more volume with the shape and atoms relaxed, at 0 K", "program": "dft", "known_error": "In our tests of r²SCAN on nine mostly stiff crystals without moments, the gap's dE/d ln V was on average 1.0 eV from the measured one and its dE/dP 7 meV per GPa, though a soft crystal's error per GPa can be many times that, and those tests say nothing of a magnet's slopes."}, "notes": ["The slopes leave out spin–orbit coupling, which can change them.", "The remaining notes are on the crystal's structure and ground state.", "In our tests on oxides of divalent Mn or Ni, the gap in r²SCAN with a U was mostly too narrow, by up to 1.8 eV.", "r²SCAN+U can choose the wrong magnetic order, or give one to a crystal that really has none."], "structure": {"cell": {"a": 5.088, "c": 13.811}, "sites": [["Ni", "3a", 0, 0, 0], ["Ni", "3a", 0, 0, 0.4951], ["Hf", "3a", 0, 0, 0.2031], ["Ge", "3a", 0, 0, 0.6987], ["O", "9b", 0.0331, 0.335, 0.7646], ["O", "9b", 0.0464, 0.6756, 0.272]], "relaxed_in": "r²SCAN+U (U = 2.4 eV on Ni)", "starting_structure": "a calculated one from the Alexandria database"}, "values": {"gap_slope_with_pressure_meV_per_GPa": 5.5, "gap_slope_with_log_volume_eV": -1.19, "least_direct_gap_slope_with_log_volume_eV": -1.1, "log_moment_slope_with_log_volume": 0.09, "hydrostatic_bulk_modulus_GPa": 216}, "ground_state": {"method": "r²SCAN+U", "program": "dft", "energy_above_hull_meV_per_atom": 88, "band_gap_eV": 3.83, "band_gap_with_spin_orbit_eV": 3.82, "magnetic_order": "ferrimagnetic"}, "notes_on_the_results": {"notes": ["With 2% less and more volume (steps of 0.02 in ln V), and the shape and atoms relaxed, in the same magnetic order, the pressure changes by +4.51 and −4.12 GPa, which is a bulk modulus of 216 GPa. Each 1% of volume changes a by 0.32% and c by 0.36%.", "The r²SCAN+U gap changes by +22 meV when squeezed and by −25 meV when stretched, so dE/d ln V is −1.19 eV and dE/dP is 5.5 meV per GPa.", "The least direct gap changes by +21 meV when squeezed and by −23 meV when stretched, so its dE/d ln V is −1.10 eV and its dE/dP is 5.1 meV per GPa.", "The integral of the spin density's size, which is 0.39 μB per atom, changes by −0.18% when squeezed and by +0.17% when stretched, so d ln m/d ln V is 0.09.", "The remaining notes are on the crystal's structure and ground state.", "Its opposed Ni moments are equal, as in an antiferromagnet, and it counts as ferrimagnetic only because no symmetry relates their sites."]}, "run_times": {"this_property": ["r²SCAN+U relaxation in a fixed cell, 5 runs (10 atoms, 432 k-points, spin-polarised): from 14 s (3 steps) to 24 s (5 steps) on 16 vCPUs (AMD EPYC), summing to 91 s.", "r²SCAN+U single point with band energies, 3 runs (10 atoms, 432 k-points, bands at 45 k-points, spin-polarised): 10 to 15 s each on 16 vCPUs, summing to 40 s.", "Together these used 35 vCPU-minutes."]}}